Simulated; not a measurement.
{"step": "CH3C(CH)C(CH2)CH3* → CH3C(C)C(CH2)CH3* + H*", "face": "Ru(0001)", "about": "Part of a network of reactions for the thermal atomic layer deposition of Ru on itself. The slab was cut from the crystal at rev-vdW-DF2's lattice (a = 2.711, c = 4.276 Å), and is 6.4 Å thick, with its lowest 50% of atoms held. In rev-vdW-DF2's tests of this slab with Cl, CO and an adatom, a finer k-mesh than the energies' moved an energy of adsorption by up to 0.01 eV (0.5%), a wider cell (where the site was the same) by 0.01 eV (0.6%), and more held layers by 0.07 eV (3.3%), where the percentages are of those energies' mean size.", "method": "Plane-wave PAW DFT in our DFT code. rev-vdW-DF2 made the structures and vibrations, from starts that learned potentials proposed, and r²SCAN+rVV10, optB88-vdW and RPBE are single points on those structures. optB88-vdW is close kin to rev-vdW-DF2, so their agreement shows little, and RPBE has no dispersion, so it binds large fragments too weakly. A star marks what is adsorbed. Each fragment is alone in its cell on a clean face, where a film that grows is crowded and rough. Energies are electronic, with no zero-point energy unless they say so. The slab is Ru64, with its lowest 32 atoms held, in a cell of 1.02 nm² by 25 Å, with a dipole correction. Its k-mesh is 2×2 shifted for structures and 3×3 shifted for energies, which are extrapolated from a Gaussian smearing of 0.2 eV. Each energy had a search for lower electronic states. rev-vdW-DF2's also tested for a magnet, and the other methods have spin only where it found one. Wavenumbers are with the slab held still, so by the reduced mass the stretch of a bond to one of its atoms is too low, by up to about half where that atom is much the lighter. Reactants and products are each at their lowest found, and apart, from runs that aren't among those timed here. Atoms count as bonded within 1.22 times the sum of their covalent radii plus 0.1 Å, and hollows of different stacking aren't told apart.", "search": "The learned potential PET-MAD began 18 scans and 40 guesses with the bonds half made, and refined the lowest, which it also tried at 24 other places. Another learned potential climbed from 32 copies of the lowest tops. DFT tried 4 of the lowest paths, and a lower one may exist. Moves between sites and conformers are taken to be faster than the step. One calculator jumped between all these structures, which is the likely cause of any warning on its trajectory's energy.", "known_errors": ["Against 15 barriers of small molecules on Ru, Rh, Ir and NiAl, derived from measurements (three are those of functionals that match molecular beams, one of them RPBE), the mean absolute error was 0.41 eV (46% of the mean size) in rev-vdW-DF2, 0.50 (55%) in r²SCAN+rVV10, 0.35 (39%) in optB88-vdW and 0.16 (18%) in RPBE. On average rev-vdW-DF2 put the 7 from the gas 0.56 eV (77%) too low, the 5 splittings on the surface 0.29 eV (31%) too low and the 3 recombinations 0.28 eV (22%) too high. In rev-vdW-DF2, 29 differences between them of over 0.2 eV (0.87 on average) were 58% off, and 86% had the right sign. So rev-vdW-DF2 missed our pass mark (0.2 eV and 25%, with differences under 50% off and 85% right in sign). RPBE met it. Trends between faces are barely tested. No measured case had a halogen, a precursor or a large ligand, or was on Mo or a silicide.", "A random 162 steps were searched again on PET-MAD alone, about three times as hard and from another seed. In rev-vdW-DF2 its top was over 0.1 eV lower (about 14% of a typical barrier) in 24, and that much higher in 11. Only 10 of the lower ones were converged saddles that lead to the products, and those were at most 0.5 eV lower.", "As a test of the program alone, VASP made r²SCAN+rVV10 single points on the same structures for 1099 steps of smaller fragments without spin. Its barriers differed from our DFT code's by a mean 0.004 eV (0.6% of their mean size), and by at most 0.03."], "outcome": "The top is a saddle that was converged on DFT's forces, with a negative curvature along its mode. DFT relaxations from its two sides gave the structures before and after it. Those could stop at 0.05 eV/Å, so either may be a shelf and no true minimum.", "top_above_the_reactants_eV": {"rev-vdW-DF2": 0.25, "r²SCAN+rVV10": 0.25, "optB88-vdW": 0.27, "RPBE": 0.25, "range": "0.02 eV, 8% of their mean size (0.02 eV without RPBE)"}, "reaction_energy_eV": {"rev-vdW-DF2": -0.33, "r²SCAN+rVV10": -0.37, "optB88-vdW": -0.31, "RPBE": -0.33, "range": "0.06 eV, 18% of their mean size (0.06 eV without RPBE)", "signs": "agree"}, "rates": {"about": "By transition-state theory, at kT/h over the highest in free energy of the top and the two sides, with no tunnelling, diffusion or count of equivalent paths. Where two fragments meet, a constant is per site, and is to be multiplied by both coverages. The adsorbate's atoms vibrate harmonically on a rigid slab, with imaginary modes and those under 50 cm⁻¹ raised to that, which understates the entropy of what is loosely bound.", "°C": [200, 300, 400], "forward": {"rev-vdW-DF2_zero_point_change_to_the_top_eV": -0.1, "rev-vdW-DF2_prefactor_over_the_top_at_300_°C_per_s": "1.1e+13", "log10_rate_constant_per_s": {"rev-vdW-DF2": [11.4, 11.7, 12.0], "r²SCAN+rVV10": [11.4, 11.8, 12.0], "optB88-vdW": [11.2, 11.6, 11.8], "RPBE": [11.4, 11.7, 12.0], "range": [0.2, 0.2, 0.2], "range_without_RPBE": [0.2, 0.2, 0.2]}}, "backward": {"rev-vdW-DF2_zero_point_change_to_the_top_eV": -0.02, "rev-vdW-DF2_prefactor_over_the_top_at_300_°C_per_s": "1.1e+13", "log10_rate_constant_per_s": {"rev-vdW-DF2": [7.0, 8.1, 8.9], "r²SCAN+rVV10": [6.6, 7.8, 8.6], "optB88-vdW": [7.0, 8.1, 8.9], "RPBE": [7.0, 8.1, 8.9], "range": [0.4, 0.3, 0.3], "range_without_RPBE": [0.4, 0.3, 0.3]}}}, "in_rev-vdW-DF2": {"apart": {"CH3C(CH)C(CH2)CH3*": "C to 3 Ru; H to 1 Ru (×2); C to 1 Ru (×2); C to 2 Ru", "CH3C(C)C(CH2)CH3*": "C to 3 Ru; C to 1 Ru (×2); C to 2 Ru; H to 1 Ru", "H*": "H to 3 Ru"}, "along_the_path": {"before": {"eV_against_the_top_on_the_structures_mesh": -0.27, "parting_C1–H2_Å": 1.16, "bonded": "C to 3 Ru; H to 1 Ru (×2); C to 1 Ru (×2); C to 2 Ru"}, "top": {"eV_against_the_top_on_the_structures_mesh": 0.0, "parting_C1–H2_Å": 1.59, "bonded": "C to 3 Ru; H to 1 Ru (×2); C to 1 Ru (×2); C to 2 Ru"}, "after": {"eV_against_the_top_on_the_structures_mesh": -0.58, "parting_C1–H2_Å": 3.19, "bonded": "C to 3 Ru; H to 3 Ru; C to 1 Ru (×2); C to 2 Ru; H to 1 Ru"}}, "at_the_top": {"bonds_to_the_slab_Å": {"C1–Ru(s)": [2.01, 2.04, 2.1], "H2–Ru(s)": [1.68], "C3–Ru(s)": [2.2], "C8–Ru(s)": [2.21], "C9–Ru(s)": [2.2, 2.4], "H10–Ru(s)": [1.99]}, "own_bonds_Å": {"C1–C3": 1.43, "C3–C4": 1.51, "C3–C8": 1.51, "C8–C9": 1.45, "C9–H10": 1.15, "C8–C12": 1.51}, "bader_charge_e": -0.71, "bader_charges_e": {"C1": -0.45, "C3": -0.06, "C4": 0.03, "C8": -0.07, "C9": -0.23, "C12": 0.03}, "work_function_eV": {"clean": 5.3, "with_it": 4.45}, "d_band_centre_of_the_bonded_atoms_when_clean_eV": -1.46, "largest_move_of_a_slab_atom_Å": 0.16, "wavenumbers_cm-1": "801i 113 128 146 196 209 226 241 286 312 370 424 440 464 537 579 598 734 739 896 947 965 998 1001 1063 1082 1185 1246 1292 1342 1348 1359 1414 1420 1425 1427 1798 2475 2899 2908 2973 2977 3000 3005 3011", "structure_Å": "C1 0.00 0.00 1.30; H2 -0.10 1.52 1.78; C3 -0.84 -0.85 2.10; C4 -1.75 -0.33 3.19; H5 -1.24 -0.35 4.17; H6 -2.66 -0.94 3.27; H7 -2.06 0.71 2.99; C8 -0.38 -2.29 2.20; C9 -1.37 -3.32 1.95; H10 -2.45 -2.96 1.98; H11 -1.27 -4.27 2.48; C12 0.74 -2.58 3.17; H13 0.39 -2.40 4.21; H14 1.60 -1.92 2.99; H15 1.08 -3.62 3.10; Ru(s) -1.46 -0.73 -0.01; Ru(s) 1.37 -0.76 0.05; Ru(s) -0.07 1.65 0.11; Ru(s) -0.11 -3.07 0.15; Ru(s) -2.80 -3.08 0.03"}}, "run_times": ["a search for a fragment's poses with the learned potential PET-MAD (79 atoms): 280 s on 16 vCPUs (AMD EPYC).", "a search for a step's saddles with the learned potential PET-MAD (79 atoms): 530 s on 16 vCPUs (AMD EPYC).", "rev-vdW-DF2 search for a saddle and its ends in our DFT code, with the learned potential PET-MAD choosing the steps, 2 runs (79 atoms): 274 to 466 s each on 16 vCPUs (AMD EPYC).", "rev-vdW-DF2 relaxation of a slab in our DFT code (64 atoms): 29 s on 16 vCPUs (AMD EPYC).", "rev-vdW-DF2 single point on a slab in our DFT code, with a search for lower electronic states, 3 runs (64 to 79 atoms): 18 to 319 s each on 16 vCPUs (AMD EPYC).", "r²SCAN+rVV10 single point on a slab in our DFT code, with a search for lower electronic states, 2 runs (64 to 79 atoms): 115 to 135 s each on 16 vCPUs (AMD EPYC).", "optB88-vdW single point on a slab in our DFT code, with a search for lower electronic states, 2 runs (64 to 79 atoms): 35 to 48 s each on 16 vCPUs (AMD EPYC).", "RPBE single point on a slab in our DFT code, with a search for lower electronic states, 2 runs (64 to 79 atoms): 31 to 40 s each on 16 vCPUs (AMD EPYC).", "searches for saddles and their ends with a learned potential, and not DFT (79 atoms): 20 s on one shared H100.", "rev-vdW-DF2 force constants of an adsorbate by finite differences in our DFT code, 3 runs (79 atoms): 368 to 406 s each on 16 vCPUs (AMD EPYC)."]}